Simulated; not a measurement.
{"formula": "ScNi5Al2", "space_group": "I4/mmm", "property": "relaxed structure and formation energy", "method": {"name": "r²SCAN", "program": "dft", "known_error": "On alloys and other crystals with few anions or none in our tests, it missed measured formation enthalpies by 0.05 eV per atom and volumes by 1.5% on average. Its competing phases and elements may have used any of our builds. Put on one zero, their energies agreed within 0.13 meV per atom in nine of ten, but about one magnetic run in fifty ended in another state."}, "notes": ["A learned potential took the relaxation's first steps, and DFT finished it. No distortion of lower symmetry was looked for, except any that an order of spins or orbitals brings, so the crystal may be unstable against one.", "The hull is built from a list of measured and predicted phases of these elements, in the same method. Most of those were relaxed by a learned potential and then loosely by DFT, which in a few left the potential's cell as it was.", "In our tests the cohesive energies of 22 transition metals missed by 0.4 eV per atom on average, and a compound carries its elements' errors in proportion.", "The states at the Fermi level are averaged over about 0.1 eV.", "A label such as Ni1 counts that element's sites, in the structure's order.", "The formation energy is relative to hcp Sc (ferromagnetic in r²SCAN, unlike the real metal; the moments lower that metal by about 40 meV per Sc atom), ferromagnetic fcc Ni and fcc Al.", "Our list of phases has no other structure of this formula, so none was compared."], "values": {"formation_energy_eV_per_atom": -0.526, "energy_above_hull_meV_per_atom": 21, "cohesive_energy_eV_per_atom": 4.84, "band_gap_eV": 0.0, "states_at_fermi_level_per_eV_per_atom": 0.33, "unenhanced_sommerfeld_coefficient_mJ_per_K2_per_mol_of_atoms": 0.78, "density_g_per_cm3": 6.72, "volume_Å3_per_atom": 12.11, "magnetic_order": "none", "dimensions_of_bonding": 3, "is_polar": false, "nearest_neighbours_Å": {"Ni–Al": 2.43, "Ni–Ni": 2.63, "Sc–Ni": 2.63}, "neighbours": {"Sc": "12 Ni (8 at 2.63 and 4 at 2.68 Å) [cuboctahedron]", "Ni1": "8 Ni at 2.63 Å and 4 Sc at 2.68 Å [cuboctahedron]", "Ni2": "4 Al (2 at 2.43 and 2 at 2.46 Å), 2 Sc at 2.63 Å and 6 Ni (2 at 2.63 and 4 at 2.68 Å)", "Al": "8 Ni (4 at 2.43 and 4 at 2.46 Å) and 4 Al at 2.68 Å [cuboctahedron]"}, "shortest_distances_of_other_pairs_Å": {"Sc–Al": 3.39, "Sc–Sc": 3.79}, "lowest_mixture_of_other_formulas": [{"formula": "Ni5Al3", "space_group": "Cmmm", "share_of_atoms": 0.5, "formation_energy_eV_per_atom": -0.559, "structure_is_from": "the Materials Project"}, {"formula": "ScNi2", "space_group": "Fd-3m", "share_of_atoms": 0.375, "formation_energy_eV_per_atom": -0.488, "structure_is_from": "the Materials Project"}, {"formula": "NiAl", "space_group": "Pm-3m", "share_of_atoms": 0.125, "formation_energy_eV_per_atom": -0.676, "structure_is_from": "the Materials Project"}], "energy_above_that_mixture_meV_per_atom": 21}, "structure": {"cell": {"a": 3.794, "c": 13.463}, "sites": [["Sc", "2a", 0, 0, 0], ["Ni", "2b", 0, 0, 0.5], ["Ni", "8g", 0, 0.5, 0.1358], ["Al", "4e", 0, 0, 0.2519]], "relaxed_in": "r²SCAN", "before_relaxation": {"source": "a guess, made by putting other elements into a structure that a learned potential had relaxed, and scaling its cell", "space_group": "I4/mmm", "cell": {"a": 3.802, "c": 13.761}, "sites": [["Sc", "2a", 0, 0, 0], ["Ni", "2b", 0, 0, 0.5], ["Ni", "8g", 0, 0.5, 0.1397], ["Al", "4e", 0, 0, 0.2527]]}}, "notes_on_the_results": {"notes": ["No lower state came from starting with parallel spins."]}, "run_times": {"relaxation_and_ground_state": ["The learned potential PET-OMat, first guess at the structure, which DFT may not use (8 atoms): 11 s on 4 vCPUs (AMD EPYC).", "r²SCAN single point, 5 runs (8 atoms): from 7 s (400 k-points, light settings) to 13 s (972 k-points) on 4 vCPUs (AMD EPYC), summing to 50 s.", "r²SCAN relaxation (8 atoms, 400 k-points, 6 steps): 15 s on 4 vCPUs (AMD EPYC).", "r²SCAN single point with band energies (8 atoms, 512 k-points, bands at 210 k-points): 21 s on 4 vCPUs (AMD EPYC).", "Together these used 6.5 vCPU-minutes."]}}